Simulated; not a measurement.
{"formula": "C26H10N4S4", "space_group": "P-1", "property": "relaxed structure and formation energy", "method": {"name": "r²SCAN+rVV10", "program": "dft", "known_error": "On molecular and organic crystals with hydrogen in our tests, none with a Hubbard U, it put 14 formation energies 0.1 eV per atom below their measured enthalpies, and made volumes 5% too small, on average. Its competing phases and elements may have used any of our builds. Put on one zero, their energies agreed within 0.13 meV per atom in nine of ten, but about one magnetic run in fifty ended in another state."}, "notes": ["The hull is built from a list of measured and predicted phases of these elements, in the same method. Most of those were relaxed by a learned potential and then loosely by DFT, which in a few left the potential's cell as it was.", "The formation energy leaves out zero-point energy, which matters with so much hydrogen.", "The cohesive energy is relative to free atoms, and not to free molecules.", "An organic compound can lie far above the hull and still keep, since its bonds change only over high barriers.", "The groups are judged by their atoms' distances, and leave out bonds to metals.", "A label such as C1 counts that element's sites, in the structure's order.", "The formation energy is relative to graphite, H₂ molecules, N₂ molecules and orthorhombic S₈.", "Our list of phases has no other structure of this formula, so none was compared."], "caution": "Some of these results are doubtful; see the notes after them.", "values": {"formation_energy_eV_per_atom": 0.199, "energy_above_hull_meV_per_atom": 326, "cohesive_energy_eV_per_atom": 5.6, "band_gap_eV": 0.54, "gap_is_direct": false, "least_direct_gap_eV": 0.55, "density_g_per_cm3": 1.66, "volume_Å3_per_atom": 11.52, "magnetic_order": "none", "covalent_groups_of_non_metals_per_formula_unit": {"C14H6S4": 1, "C12H4N4": 1}, "dimensions_of_bonding": 0, "is_polar": false, "nearest_neighbours_Å": {"C–H": 1.08, "C–N": 1.16, "C–C": 1.36, "C–S": 1.72}, "neighbours": {"C1, C5 and C10": "2 C at 1.38 to 1.43 Å (114 to 122° apart) and 1 S at 1.72 to 1.75 Å", "C2, C6, C8 and C11": "1 H at 1.08 Å and 2 C at 1.36 to 1.43 Å (C–C–C 111 to 121°)", "C3, C4 and C9": "3 C at 1.40 to 1.43 Å", "C7 and C12": "1 N at 1.16 Å and 1 C at 1.41 Å (N–C–C 178°)", "C13": "1 H at 1.08 Å, 1 C at 1.37 Å and 1 S at 1.72 Å (C–C–S 113°)", "H1, H2, H3, H4 and H5": "1 C at 1.08 Å", "N1 and N2": "1 C at 1.16 Å", "S1 and S2": "2 C at 1.72 to 1.75 Å (91° apart)"}, "lowest_mixture_of_other_formulas": [{"formula": "C", "share_of_atoms": 0.568}, {"formula": "(NH4)2S5", "space_group": "P2_1/c", "share_of_atoms": 0.256, "formation_energy_eV_per_atom": -0.3, "structure_is_from": "the Materials Project"}, {"formula": "C3H6N6", "space_group": "P2_1/c", "share_of_atoms": 0.114, "formation_energy_eV_per_atom": -0.23}, {"formula": "(NH4)2S", "space_group": "Fm-3m", "share_of_atoms": 0.062, "formation_energy_eV_per_atom": -0.377, "structure_is_from": "OQMD"}], "energy_above_that_mixture_meV_per_atom": 326}, "measured": ["Measured at 298 K: a = 7.566 Å, b = 7.974 Å, c = 9.286 Å, α = 101.15°, β = 99.19° and γ = 95.84° (Iijima et al., ACS applied materials & interfaces, 2018; COD 4515428). The relaxed volume is 5.7% smaller. In the measured cell, the relaxed fractional coordinates put every atom but H within 0.08 Å of its measured place, and every H within 0.24 Å. A measured place of H is often rough, above all where it was found with X-rays, which hardly see H and put it too near the atom that it is bonded to.", "Measured: volume 12.22 Å³/atom (298 K, diffraction)."], "structure": {"cell": {"a": 7.468, "b": 7.75, "c": 9.176, "alpha": 101.64, "beta": 99.27, "gamma": 96.9}, "sites": [["C", "2i", 0.0371, 0.0307, 0.3634], ["C", "2i", 0.0634, 0.5164, 0.3664], ["C", "2i", 0.1141, 0.4433, 0.6129], ["C", "2i", 0.1347, 0.9405, 0.5926], ["C", "2i", 0.1647, 0.8616, 0.8304], ["C", "2i", 0.1709, 0.9709, 0.4542], ["C", "2i", 0.1733, 0.3712, 0.8636], ["C", "2i", 0.1733, 0.462, 0.4754], ["C", "2i", 0.2265, 0.3866, 0.7252], ["C", "2i", 0.2456, 0.8804, 0.7064], ["C", "2i", 0.2773, 0.8008, 0.9418], ["C", "2i", 0.4009, 0.3408, 0.7093], ["C", "2i", 0.4425, 0.7748, 0.9005], ["H", "2i", 0.1097, 0.5292, 0.2625], ["H", "2i", 0.2405, 0.7746, 0.0453], ["H", "2i", 0.2988, 0.9449, 0.4194], ["H", "2i", 0.3076, 0.4322, 0.4586], ["H", "2i", 0.4429, 0.2692, 0.0374], ["N", "2i", 0.1347, 0.3583, 0.9788], ["N", "2i", 0.4561, 0.6995, 0.3006], ["S", "2i", 0.0543, 0.0814, 0.1885], ["S", "2i", 0.4624, 0.8237, 0.7285]], "relaxed_in": "r²SCAN+rVV10", "before_relaxation": {"source": "a measured one from the Crystallography Open Database", "space_group": "P-1", "cell": {"a": 7.566, "b": 7.974, "c": 9.286, "alpha": 101.15, "beta": 99.19, "gamma": 95.84}, "sites": [["C", "2i", 0.0342, 0.0309, 0.3647], ["C", "2i", 0.0628, 0.5142, 0.3679], ["C", "2i", 0.1124, 0.4428, 0.6122], ["C", "2i", 0.1343, 0.9406, 0.5904], ["C", "2i", 0.1682, 0.8634, 0.826], ["C", "2i", 0.1678, 0.9703, 0.4536], ["C", "2i", 0.1703, 0.3719, 0.8607], ["C", "2i", 0.1703, 0.4598, 0.4743], ["C", "2i", 0.2231, 0.3867, 0.7213], ["C", "2i", 0.2462, 0.8799, 0.7038], ["C", "2i", 0.2826, 0.8043, 0.9375], ["C", "2i", 0.3982, 0.3423, 0.7052], ["C", "2i", 0.4427, 0.7787, 0.8962], ["H", "2i", 0.1028, 0.5242, 0.2799], ["H", "2i", 0.2513, 0.7859, 0.0266], ["H", "2i", 0.2762, 0.9502, 0.4228], ["H", "2i", 0.2834, 0.4327, 0.4589], ["H", "2i", 0.4652, 0.2597, 0.045], ["N", "2i", 0.1351, 0.3589, 0.9733], ["N", "2i", 0.4625, 0.6959, 0.3051], ["S", "2i", 0.0487, 0.079, 0.1903], ["S", "2i", 0.4604, 0.8238, 0.7244]]}}, "notes_on_the_results": {"notes": ["DFT reaches this structure both by itself and after a learned potential has taken the relaxation's first steps. No distortion of lower symmetry was looked for, except any that an order of spins or orbitals brings, so the crystal may be unstable against one.", "With a gap as narrow as this crystal's, r²SCAN+rVV10 can put the wrong valley lowest, as it does in Ge.", "Its volume ends 6% smaller than in the measured structure from which it began. The calculation leaves out thermal and zero-point expansion.", "The strongest bonds, judged by their lengths, form separate C₁₄H₆S₄ and C₁₂H₄N₄ groups, and the shortest contact between those is H–N at 2.49 Å. Between atoms other than H it is N–N at 3.16 Å.", "No moments survive from a start with parallel spins.", "The band gap is indirect, from the zone-boundary point k = (0.5, 0, −0.5) to the zone-boundary point k = (0.5, 0.5, −0.5). The least direct gap lies at the zone-boundary point k = (0.5, 0.5, −0.5). Here k is in the reciprocal axes of the conventional cell.", "In our tests on crystals of molecules, so narrow a gap in r²SCAN+rVV10 was typically 25 to 40% narrower than HSE06's, which may itself be too narrow."]}, "run_times": {"relaxation_and_ground_state": ["The learned potential PET-MAD, first guess at the structure, which DFT may not use (44 atoms): 34 s on 4 vCPUs (AMD EPYC).", "r²SCAN+rVV10 single point, 2 runs (44 atoms, 18 k-points, spin-polarised): 12 to 16 s each on 16 vCPUs (AMD EPYC).", "r²SCAN+rVV10 relaxation, 5 runs (44 atoms): from 16 s (48 k-points, 2 steps) to 43 s (36 k-points, 12 steps) on 16 vCPUs (AMD EPYC), summing to 2.0 min.", "r²SCAN+rVV10 single point with band energies, 3 runs (44 atoms, 48 k-points): from 16 s (bands at 30 k-points) to 37 s (bands at 179 k-points) on 16 vCPUs (AMD EPYC), summing to 74 s.", "Together these used 62 vCPU-minutes."]}}